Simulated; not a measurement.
{"series": "The resistance of grain boundaries in RuAl (CsCl type): the misorientation of the (310) twin, on other planes through [001]", "what_changes": "the plane's inclination to (310). A member keeps its usual name, which may be another description of the same boundary.", "about": "These values are gathered from the members' own records, and the series may have further members that aren't given here. A pair of members is compared in the methods that have both. The methods disagree on it if two put it in opposite orders, each by more than any stated margin, and it's otherwise too close to tell if one is within that margin. Signs are counted likewise. A percentage is null where the mean size is within the margin. Agreement between methods doesn't show that they're right.", "quantities": [{"quantity": "the specific resistance at 300 K, in fΩ m²", "methods_and_checks": ["Landauer transmission from plane-wave DFT, in r²SCAN, PBEsol and LAK (the meta-GGA of Lebeda, Aschebrock and Kümmel), across one flat, ordered boundary that r²SCAN relaxed from potentials' proposals. The resistance leaves out the perfect crystals' ballistic one. We found no usable measurement of the resistance of a boundary or fault in such a compound. On elemental metals' clean boundaries this method missed its lab check, as in earlier studies, since real polycrystals resisted up to several times as much."], "members": [{"member": "Σ5 (310)[001] symmetric tilt boundary, at 0°", "note": "In the transmission's longer slab r²SCAN leaves a force of 0.11 eV/Å on a relaxed atom.", "r²SCAN": 2.38, "PBEsol": 2.23, "LAK": 2.56}, {"member": "Σ5 (430)/(100)[001] asymmetric tilt boundary, at 18.4°", "r²SCAN": 1.96, "PBEsol": 1.8, "LAK": 2.16}, {"member": "Σ5 (210)[001] symmetric tilt boundary, at 45°", "note": "In the transmission's longer slab r²SCAN leaves a force of 0.16 eV/Å on a relaxed atom.", "r²SCAN": 1.81, "PBEsol": 1.7, "LAK": 1.94}], "agreement": {"margin": 0.02, "all methods": {"on_each_member's_sign": {"agree": 3, "disagree": 0}, "on_each_pair's_order": {"agree": 3, "disagree": 0}}, "PBEsol against r²SCAN": {"on_each_member's_sign": {"agree": 3, "disagree": 0}, "on_each_pair's_order": {"agree": 3, "disagree": 0}, "mean_difference": -0.14, "mean_absolute_difference_as_percent_of_the_mean_size": 6.8, "mean_absolute_difference_in_changes_between_members_as_percent_of_their_mean_size": 8.8}, "LAK against r²SCAN": {"on_each_member's_sign": {"agree": 3, "disagree": 0}, "on_each_pair's_order": {"agree": 3, "disagree": 0}, "mean_difference": 0.17, "mean_absolute_difference_as_percent_of_the_mean_size": 8.3, "mean_absolute_difference_in_changes_between_members_as_percent_of_their_mean_size": 12.3}}}]}